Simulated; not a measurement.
{"formula": "TmH2", "space_group": "Fm-3m", "property": "Bader charges", "method": {"name": "r²SCAN, with Bader's analysis of the density", "program": "our DFT code", "known_error": "In our tests on ten compounds of lanthanides with 4f in the core, our DFT code's charge on the lanthanide was 0.03 to 0.08 e higher than VASP's, and no other element's differed by more."}, "notes": ["A Bader charge is not an oxidation state: in a salt it's usually smaller, and in an alloy it also counts how the atoms share the space.", "Our own script averages the atoms' charges, and gives any maximum of the density on a bond between two like atoms of a non-metal or metalloid to those atoms.", "Electrons between the atoms, as in an electride, count as an atom's unless the density has a maximum there.", "The remaining notes are on the crystal's structure and ground state.", "Tm is calculated as trivalent, with its 4f electrons held in the core, so their moment and levels are left out. Its PAW file is pslibrary's, regenerated with an added f projector that was set by agreement with VASP."], "values": {"mean_charges_e": {"Tm": 1.67, "H": -0.83}, "mean_basin_volumes_Å3": {"Tm": 15.4, "H": 8.5}}, "structure": {"cell": {"a": 5.06}, "sites": [["Tm", "4a", 0, 0, 0], ["H", "8c", 0.25, 0.25, 0.25]], "relaxed_in": "r²SCAN", "starting_structure": "a measured one from the Crystallography Open Database"}, "ground_state": {"method": "r²SCAN", "program": "our DFT code", "energy_above_hull_meV_per_atom": 0, "magnetic_order_without_4f_moments": "none"}, "run_times": {"this_property": ["Our DFT code, r²SCAN single point with Bader charges (3 atoms, 19×19×19 k-mesh): 3 s on 4 vCPUs (AMD EPYC)."]}}